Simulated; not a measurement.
{"formula": "MgNi5P3", "space_group": "Cmcm", "property": "relaxed structure and formation energy", "method": {"name": "r²SCAN", "program": "dft", "known_error": "On compounds other than oxides and halides in our tests, it missed measured formation enthalpies by 0.06 eV per atom and volumes by 1.6% on average. Its competing phases and elements may have used any of our builds. Put on one zero, their energies agreed within 0.13 meV per atom in nine of ten, but about one magnetic run in fifty ended in another state."}, "notes": ["A learned potential took the relaxation's first steps, and DFT finished it. No distortion of lower symmetry was looked for, except any that an order of spins or orbitals brings, so the crystal may be unstable against one.", "The hull is built from a list of measured and predicted phases of these elements, in the same method. Most of those were relaxed by a learned potential and then loosely by DFT, which in a few left the potential's cell as it was.", "In our tests the cohesive energies of 22 transition metals missed by 0.4 eV per atom on average, and a compound carries its elements' errors in proportion.", "The states at the Fermi level are averaged over about 0.1 eV.", "A label such as Ni1 counts that element's sites, in the structure's order.", "The formation energy is relative to hcp Mg, ferromagnetic fcc Ni and black P (measured enthalpies usually start from red P or else from white P, which lies higher).", "Our list of phases has no other structure of this formula, so none was compared."], "values": {"formation_energy_eV_per_atom": -0.523, "energy_above_hull_meV_per_atom": 61, "cohesive_energy_eV_per_atom": 4.43, "band_gap_eV": 0.0, "states_at_fermi_level_per_eV_per_atom": 0.41, "unenhanced_sommerfeld_coefficient_mJ_per_K2_per_mol_of_atoms": 0.97, "density_g_per_cm3": 5.98, "volume_Å3_per_atom": 12.68, "magnetic_order": "none", "dimensions_of_bonding": 3, "is_polar": false, "nearest_neighbours_Å": {"Ni–P": 2.12, "Mg–Ni": 2.9}, "neighbours": {"Mg": "10 Ni (4 at 2.90, 2 at 3.23 and 4 at 3.30 Å), 7 P (1 at 2.92, 4 at 2.94 and 2 at 3.36 Å) and 2 Mg at 3.43 Å", "Ni1": "4 P at 2.26 Å, 6 Ni (4 at 2.45 and 2 at 2.48 Å) and 2 Mg at 3.23 Å", "Ni2": "4 P (1 at 2.12, 1 at 2.21 and 2 at 2.37 Å), 5 Ni (1 at 2.48, 2 at 2.63 and 2 at 2.68 Å) and 2 Mg at 3.30 Å [NiP₄ tetrahedron, uneven bonds, angles 93 to 125°]", "Ni3": "4 P (1 at 2.24, 2 at 2.27 and 1 at 2.33 Å), 5 Ni (1 at 2.38, 2 at 2.45 and 2 at 2.63 Å) and 2 Mg at 2.90 Å", "P1": "6 Ni (2 at 2.21 and 4 at 2.27 Å) and 3 Mg (1 at 2.92 and 2 at 3.36 Å)", "P2": "7 Ni at 2.12 to 2.37 Å and 2 Mg at 2.94 Å"}, "lowest_mixture_of_other_formulas": [{"formula": "Mg2Ni12P7", "space_group": "P-6", "share_of_atoms": 0.778, "formation_energy_eV_per_atom": -0.577, "structure_is_by_analogy": true}, {"formula": "MgNi3P2", "space_group": "C2/m", "share_of_atoms": 0.222, "formation_energy_eV_per_atom": -0.61, "structure_is_from": "Alexandria"}], "energy_above_that_mixture_meV_per_atom": 61}, "structure": {"cell": {"a": 3.427, "b": 11.628, "c": 11.453}, "sites": [["Mg", "4c", 0, 0.1294, 0.25], ["Ni", "4a", 0, 0, 0], ["Ni", "8f", 0, 0.2007, 0.5745], ["Ni", "8f", 0, 0.4562, 0.1461], ["P", "4c", 0, 0.8783, 0.25], ["P", "8f", 0, 0.3801, 0.5422]], "relaxed_in": "r²SCAN", "before_relaxation": {"source": "a guess, made by putting other elements into another crystal's structure, and relaxing or resizing it with learned potentials", "space_group": "Cmcm", "cell": {"a": 3.426, "b": 11.649, "c": 11.404}, "sites": [["Mg", "4c", 0, 0.1302, 0.25], ["Ni", "4a", 0, 0, 0], ["Ni", "8f", 0, 0.2015, 0.5741], ["Ni", "8f", 0, 0.4533, 0.1455], ["P", "4c", 0, 0.8784, 0.25], ["P", "8f", 0, 0.381, 0.5439]]}}, "notes_on_the_results": {"notes": ["Through its 7 P, Mg shares faces with 2 Mg, edges with 14 Ni, and corners with 4 Mg and 18 Ni. Through its 4 P, Ni1 shares edges with 2 Mg and 8 Ni, and corners with 4 Mg and 8 Ni (Ni–P–Ni 130 to 132°). Through its 4 P, Ni2 shares edges with 3 Mg and 5 Ni, and corners with 3 Mg and 13 Ni (Ni–P–Ni 93 to 138°). Through its 4 P, Ni3 shares edges with 3 Mg and 6 Ni, and corners with 4 Mg and 10 Ni (Ni–P–Ni 98 to 138°).", "The relaxed crystal is itself among the listed phases, one built by analogy with a form of SrNi₅P₃.", "No lower state came from starting with parallel spins."]}, "run_times": {"relaxation_and_ground_state": ["The learned potential PET-OMat, first guess at the structure, which DFT may not use (18 atoms): 9 s on 4 vCPUs (AMD EPYC).", "r²SCAN single point, 2 runs (18 atoms): 17 s (180 k-points, light settings) and 30 s (48 k-points, spin-polarised) on 4 vCPUs (Intel Xeon).", "r²SCAN single point, 3 runs (18 atoms): from 8 s to 18 s (both of those: 180 k-points, spin-polarised, light settings) on 16 vCPUs, summing to 34 s.", "r²SCAN relaxation (18 atoms, 192 k-points, 6 steps): 19 s on 16 vCPUs (AMD EPYC).", "r²SCAN single point with band energies (18 atoms, 192 k-points, bands at 198 k-points): 23 s on 16 vCPUs (AMD EPYC).", "Together these used 24 vCPU-minutes."]}}